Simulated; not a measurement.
{"title": "Later ligand exchange, on hydroxylated monoclinic ZrO₂(001), with 7.5 bridging OH per nm²: first HfCl₄ binds at O–H and loses Cl as HCl; and in this step the grafted group loses Cl as HCl to another O–H", "sort": "later ligand exchange", "process": "Steps of this sort occur in a precursor's half-cycle of atomic layer deposition. These molecules and this surface are one of many combinations that were calculated for comparison, and need not be a working process.", "equation": "O–H* + O–HfCl₃* → (O)₂HfCl₂* + HCl", "notation": "A star marks what is bound to the surface. The atoms before a grafted atom count the surface's hydrogens that its ligands have taken, and it may be bonded to more.", "surface": "hydroxylated monoclinic ZrO₂(001), with 7.5 bridging OH per nm², carrying the product of O–H* + HfCl₄ → O–HfCl₃* + HCl. Its Hf atom is bonded to two O and one OH of the face's own", "molecules": ["HfCl₄, hafnium tetrachloride", "HCl, hydrogen chloride"], "series": [{"series": "on several surfaces: first HfCl₄ binds at X–H and loses Cl as HCl; and in this step the grafted group loses Cl as HCl to another X–H", "what_changes": "the surface", "here": "hydroxylated monoclinic ZrO₂(001), with 7.5 bridging OH per nm²"}, {"series": "on hydroxylated monoclinic ZrO₂(001), with 7.5 bridging OH per nm²: first MCl₄ binds at O–H and loses Cl as HCl; and in this step the grafted group loses Cl as HCl to another O–H", "what_changes": "the central atom M", "here": "Hf"}, {"series": "on hydroxylated monoclinic ZrO₂(001), with 7.5 bridging OH per nm²: first HfL₄ binds at O–H and loses L as HL; and in this step the grafted group loses L as HL to another O–H", "what_changes": "the ligand L", "here": "Cl"}, {"series": "on hydroxylated monoclinic ZrO₂(001), with 7.5 bridging OH per nm²: HfCl₄ loses one Cl after another, the first as it arrives from the gas", "what_changes": "the number of ligands already lost", "here": 1}], "method": {"slab": "The slab was cut from the bulk crystal, with 4 trilayers, of which the lowest is held. Water was split on it, at places that were sought with the learned potential PET-MAD and ranked in r²SCAN+rVV10. Its back has the same ending, which is held too. The cell has r²SCAN+rVV10's own lattice constants. For this record DFT relaxed all but the 36 held atoms of the slab's 123 (HfZr₃₂H₁₅O₇₂Cl₃), in a periodic cell of 10.26 by 10.46 Å at 90° (1.07 nm²) that is 27.5 Å high.", "dft": "Plane-wave PAW DFT in our DFT code, with a cutoff of 540 eV (around which the plane waves fade out), the Γ point alone, Gaussian smearing of 0.01 eV and a dipole correction. Each gas is one molecule in a box, at the same cutoff. Structures were converged on r²SCAN+rVV10's own forces, to 0.03 eV/Å unless a doubt says otherwise, by our optimiser, in which a learned potential only chooses the next point. Each energy is then a single point with a search for lower electronic states, magnetic ones included. The values in HSE06-D3(BJ), rev-vdW-DF2, RPBE and ωB97M-V are such single points on r²SCAN+rVV10's structures, and not those methods' own minima or saddles. RPBE has no dispersion term, so can put a state that dispersion binds, as it does a large adsorbed molecule, far too high.", "search": "Paths were searched with the potential PET-MAD (PET-MAD-S 1.6, learned from r²SCAN without spin), with D3(BJ) added. From 36 choices of reacting atoms it relaxed 199 poses with the bonds half made, tried to climb from 33 of them to saddles, and drove the bonds from 20 other starts, and found 15 paths, repeats included. The choices were of these sorts: at an OH bonded to one Hf and two Zr, with that group's own hydrogen; at an OH bonded to two Zr, with that group's own hydrogen; at an OH bonded to two Zr, with the proton of a neighbour, an OH bonded to two Zr; at an OH bonded to one Hf and two Zr, with the proton of a neighbour, an OH bonded to two Zr; at an O atom bonded to three Zr, with the proton of a neighbour, an OH bonded to two Zr; with the proton of an OH bonded to two Zr, the Hf keeping the bonds that it has. A second learned potential made 160 further searches for saddles. 5 of the lowest paths were then tried in DFT. The record gives one that runs downhill from the gas if there is one, and otherwise the lowest, preferring those without side reactions. Each saddle has a negative curvature in DFT, and was followed down on both sides. A lower path, or another reaction altogether, may exist.", "zero_point_terms": "They are harmonic, from the vibrations of 13 atoms at and around the reacting bonds, with all the others held. Each is for r²SCAN+rVV10's own states, and needn't suit a method whose value is between others.", "warnings": "The optimiser's points go through the program's interface for dynamics, which can warn of a trajectory's energy whenever the search jumps to an unrelated structure. A real change of electronic state at a given structure shows against its single point, and is then listed as a doubt."}, "known_errors": ["This sort of step missed our check against measurements. Against 4 measured apparent activation energies, of silanes with silica's OH and of water with Al–CH₃, with zero-point terms added, r²SCAN+rVV10 was off by 0.27 eV on average (31% of their mean size), and too low in 2. On the same structures the error was 0.26 eV (30%) in HSE06-D3(BJ), 0.28 eV (33%) in rev-vdW-DF2, 0.48 eV (56%) in RPBE. Of 5 differences over 0.3 eV between those cases, r²SCAN+rVV10 had the right sign in 3, and was off by 0.45 eV (55%) on average. One reference was measured in supercritical CO₂, and one is our slope through two measured rates. No barrier of a metal precursor, or on a nitride, was checked. As a rough test of energies, one molecule's ligand exchanges in r²SCAN+rVV10 released this share of a whole cycle's measured heat, which includes the film's condensation: 72% for Al₂O₃.", "In 97 random steps of this kind, searched with one potential, a second search with twice the tries found a path more than 0.1 eV lower, or one with no barrier, in 16, where barriers averaged 0.9 eV. Three slower ones hadn't ended, and neither search can find a mechanism that wasn't among its routes.", "On our structures, mostly of non-metals, VASP's single points repeated 133 of r²SCAN+rVV10's barriers to 0.008 eV on average (1% of their mean size), and 159 reaction energies to 0.012 eV (1%). A finer k-mesh moved such values by under 0.01 eV on average (under 1%), and by 0.17 eV at most.", "Energies are electronic ones, extrapolated to no smearing, with no zero-point, thermal or entropy terms and no spin–orbit coupling. They hold for this slab and coverage, and the slab's size wasn't varied for this case."], "doubts": ["Some of these results are doubtful; see the notes after them."], "reacting_bonds": {"site_and_mechanism": "with the proton of an OH bonded to two Zr, the Hf keeping the bonds that it has", "bonds_to_form": ["H118–Cl121"], "bonds_to_break": ["O112–H118"], "bonds_free_to_break_or_stay": ["Zr99–Cl121", "Hf120–Cl121"]}, "outcome": "One saddle was found on the path. The path's largest rise is from the surface before the step to the products apart.", "values": [{"quantity": "barrier", "definition": "The energy of the saddle less that of the surface before the step.", "eV": {"r²SCAN+rVV10": 1.99, "HSE06-D3(BJ)": 1.99, "rev-vdW-DF2": 1.81, "RPBE": 1.61, "ωB97M-V": 2.1}, "agreement": "The slab's 4 methods with dispersion span 0.29 eV, or 15% of r²SCAN+rVV10's value.", "zero_point_term_to_add_eV": {"r²SCAN+rVV10": -0.1}}, {"quantity": "reverse barrier", "definition": "The energy of the saddle less that of the path's end.", "eV": {"r²SCAN+rVV10": 0.14, "HSE06-D3(BJ)": 0.13, "rev-vdW-DF2": 0.12, "RPBE": 0.1, "ωB97M-V": 0.13}, "agreement": "The slab's 4 methods with dispersion span 0.02 eV, or 14% of r²SCAN+rVV10's value.", "zero_point_term_to_add_eV": {"r²SCAN+rVV10": -0.01}}, {"quantity": "largest rise", "definition": "Each method's own largest rise from one state to a later one, between the reactants and the products, among the states that it calculated. In r²SCAN+rVV10 it's from the surface before the step to the products apart.", "eV": {"r²SCAN+rVV10": 2.34, "HSE06-D3(BJ)": 2.34, "rev-vdW-DF2": 2.1, "RPBE": 1.61, "ωB97M-V": 2.47}, "agreement": "The slab's 4 methods with dispersion span 0.37 eV, or 16% of r²SCAN+rVV10's value.", "zero_point_term_to_add_eV": {"r²SCAN+rVV10": -0.13}}, {"quantity": "reaction energy", "definition": "The energy of the products apart less that of the surface before the step. It's negative where the step releases energy. The surface after was relaxed from this path's end, and may not be in its lowest form.", "eV": {"r²SCAN+rVV10": 2.34, "HSE06-D3(BJ)": 2.34, "rev-vdW-DF2": 2.1, "RPBE": 1.58, "ωB97M-V": 2.47}, "agreement": "The slab's 4 methods with dispersion agree on the sign, and span 0.37 eV, or 16% of r²SCAN+rVV10's value. RPBE, without dispersion, has the same sign as r²SCAN+rVV10.", "zero_point_term_to_add_eV": {"r²SCAN+rVV10": -0.13}}, {"quantity": "reaction energy to the lowest product found", "definition": "The same equation's energy, to the lowest product of a separate search over sites and conformers, which a learned potential proposed and DFT relaxed. No path to that product was calculated. This case's series take this value. Its route or site, before it relaxed: at an OH bonded to one Hf and two Zr, with the proton of a neighbour, an OH bonded to two Zr. In it O102 is bonded to H116, Zr97 and Zr96; O113 is bonded to Hf120, Zr97 and Zr94; H116 is bonded to O102; Hf120 is bonded to O103, O113, O105, Cl123 and Cl121.", "eV": {"r²SCAN+rVV10": 1.57, "HSE06-D3(BJ)": 1.56, "rev-vdW-DF2": 1.38, "RPBE": 0.93, "ωB97M-V": 1.67}, "agreement": "The slab's 4 methods with dispersion agree on the sign, and span 0.29 eV, or 18% of r²SCAN+rVV10's value. RPBE, without dispersion, has the same sign as r²SCAN+rVV10."}, {"quantity": "reaction energy before anything leaves", "definition": "The energy of the path's end less that of the surface before the step.", "eV": {"r²SCAN+rVV10": 1.85, "HSE06-D3(BJ)": 1.86, "rev-vdW-DF2": 1.69, "RPBE": 1.51, "ωB97M-V": 1.97}, "agreement": "The slab's 4 methods with dispersion agree on the sign, and span 0.28 eV, or 15% of r²SCAN+rVV10's value. RPBE, without dispersion, has the same sign as r²SCAN+rVV10.", "zero_point_term_to_add_eV": {"r²SCAN+rVV10": -0.08}}, {"quantity": "desorption energy of what leaves", "definition": "The energy of the products apart less that of the path's end. It includes the surface's relaxation afterwards, and no barrier to it was searched for.", "eV": {"r²SCAN+rVV10": 0.49, "HSE06-D3(BJ)": 0.48, "rev-vdW-DF2": 0.41, "RPBE": 0.07, "ωB97M-V": 0.5}, "agreement": "The slab's 4 methods with dispersion agree on the sign, and span 0.09 eV, or 18% of r²SCAN+rVV10's value. RPBE, without dispersion, has the same sign as r²SCAN+rVV10.", "zero_point_term_to_add_eV": {"r²SCAN+rVV10": -0.04}}], "rate_constants": {"about": "log₁₀ of rates in s⁻¹ over one saddle at one site, by harmonic transition-state theory. Each takes its method's energies, and r²SCAN+rVV10's quantum vibrations of the atoms that the zero-point terms cover, with those under 50 cm⁻¹ raised to that. The spread is that of the methods with dispersion. It isn't the whole error, since tunnelling, other paths, anharmonic motion and the other atoms' entropy are left out. None is given where a barrier is too low for the theory, or from a molecule that the method binds by under 3kT. They haven't been checked against measurements, and aren't rates of growth or etching.", "tables": [{"of": "From the surface before the step over the saddle. The products lie above this saddle, so the whole step can be far slower.", "rates": [{"celsius": 100, "log10_per_second": {"r²SCAN+rVV10": -12.4, "HSE06-D3(BJ)": -12.3, "rev-vdW-DF2": -9.9, "RPBE": -7.2, "ωB97M-V": -13.9}, "spread_in_decades": 4.0}, {"celsius": 200, "log10_per_second": {"r²SCAN+rVV10": -6.9, "HSE06-D3(BJ)": -6.8, "rev-vdW-DF2": -5.0, "RPBE": -2.8, "ωB97M-V": -8.0}, "spread_in_decades": 3.0}, {"celsius": 300, "log10_per_second": {"r²SCAN+rVV10": -3.3, "HSE06-D3(BJ)": -3.3, "rev-vdW-DF2": -1.7, "RPBE": 0.1, "ωB97M-V": -4.3}, "spread_in_decades": 2.6}, {"celsius": 400, "log10_per_second": {"r²SCAN+rVV10": -0.8, "HSE06-D3(BJ)": -0.8, "rev-vdW-DF2": 0.6, "RPBE": 2.1, "ωB97M-V": -1.6}, "spread_in_decades": 2.2}]}, {"of": "Backwards from the path's end over the saddle. The molecule can desorb instead, so this doesn't rank gases by how readily they react.", "rates": [{"celsius": 100, "log10_per_second": {"r²SCAN+rVV10": 11.0, "HSE06-D3(BJ)": 11.2, "rev-vdW-DF2": 11.3, "RPBE": null, "ωB97M-V": 11.2}, "spread_in_decades": 0.3}, {"celsius": 200, "log10_per_second": {"r²SCAN+rVV10": 11.4, "HSE06-D3(BJ)": 11.6, "rev-vdW-DF2": 11.6, "RPBE": null, "ωB97M-V": 11.6}, "spread_in_decades": 0.2}, {"celsius": 300, "log10_per_second": {"r²SCAN+rVV10": 11.7, "HSE06-D3(BJ)": 11.8, "rev-vdW-DF2": 11.9, "RPBE": null, "ωB97M-V": 11.8}, "spread_in_decades": 0.2}, {"celsius": 400, "log10_per_second": {"r²SCAN+rVV10": 11.9, "HSE06-D3(BJ)": 12.0, "rev-vdW-DF2": 12.0, "RPBE": null, "ωB97M-V": 12.0}, "spread_in_decades": 0.1}]}]}, "states": {"about": "All of these are r²SCAN+rVV10's, unless a key names another method. An atom's number is its place in the cell, and a bonded neighbour is any atom within about 1.3 times the sum of the covalent radii, which at a saddle can be a mere contact. Energies count from the surface before the step, with any arriving gas far away. An imaginary wavenumber is from DFT's curvature along a direction that the optimiser's model gave, so its size is a lower limit. Stiff vibrations are the harmonic ones above 1300 cm⁻¹, of the atoms around the reacting bonds alone. A slab's gap and edges are those of the whole thin slab at its k-points, surface states and underside included, so they aren't the material's own. Where a molecule has no bound empty level, its LUMO is a state of its box. The dipole is the whole cell's, and is positive where its positive end is on top.", "in_order": [{"state": "the surface before the step", "is": "a minimum", "energy_eV": 0.0, "lengths_Å": {"H118–Cl121": 4.32, "O112–H118": 0.96, "Zr99–Cl121": 2.9, "Hf120–Cl121": 2.43}, "stiff_vibrations_per_cm": [3780, 3840], "bonded_neighbours_Å": {"Zr99": "O107 2.00, O89 2.08, O88 2.11, O115 2.14, O103 2.18, O83 2.29, Cl121 2.90", "O112": "H118 0.96, Zr93 2.18, Zr98 2.18", "H118": "O112 0.96", "Hf120": "O103 2.09, O105 2.11, O113 2.14, Cl122 2.39, Cl123 2.41, Cl121 2.43", "Cl121": "Hf120 2.43, Zr99 2.90"}, "bader_charges_e": {"Zr99": 2.66, "O112": -1.29, "H118": 0.61, "Hf120": 2.6, "Cl121": -0.68}, "gap_eV": {"r²SCAN+rVV10": 4.16, "HSE06-D3(BJ)": 5.14}, "band_edges_from_the_vacuum_eV": {"r²SCAN+rVV10": {"highest_filled": -7.97, "lowest_empty": -3.82}, "HSE06-D3(BJ)": {"highest_filled": -8.62, "lowest_empty": -3.47}}, "dipole_e_Å": -0.68}, {"state": "the path's start", "is": "a minimum", "energy_eV": 0.0, "lengths_Å": {"H118–Cl121": 3.57, "O112–H118": 0.96, "Zr99–Cl121": 5.81, "Hf120–Cl121": 2.39}, "other_bonds_since_the_reactants": "Zr99–Cl123 formed"}, {"state": "the saddle", "is": "a saddle", "energy_eV": 1.99, "lengths_Å": {"H118–Cl121": 1.29, "O112–H118": 4.36, "Zr99–Cl121": 6.03, "Hf120–Cl121": 2.91}, "angles_deg": {"O112–H118–Cl121": 70, "Zr99–Cl121–H118": 115, "Hf120–Cl121–H118": 97}, "imaginary_wavenumber_per_cm": 162, "stiff_vibrations_per_cm": [2914, 3530], "bonded_neighbours_Å": {"Zr99": "O107 1.98, O89 2.05, O88 2.11, O115 2.15, O83 2.25, O103 2.29, Cl123 2.99", "O112": "Zr98 1.98, Zr93 2.00", "H118": "Cl121 1.29", "Hf120": "O103 1.95, O105 2.04, O113 2.08, Cl122 2.39, Cl123 2.43, Cl121 2.91", "Cl121": "H118 1.29, Hf120 2.91"}, "bader_charges_e": {"Zr99": 2.64, "O112": -1.23, "H118": 0.33, "Hf120": 2.59, "Cl121": -0.28}, "gap_eV": {"r²SCAN+rVV10": 4.18, "HSE06-D3(BJ)": 5.28}, "dipole_e_Å": -0.18, "other_bonds_since_the_reactants": "Zr99–Cl123 formed, and Zr94–O113 parted"}, {"state": "the path's end", "is": "a minimum", "energy_eV": 1.85, "lengths_Å": {"H118–Cl121": 1.29, "O112–H118": 5.22, "Zr99–Cl121": 6.03, "Hf120–Cl121": 2.87}, "stiff_vibrations_per_cm": [2843, 3579], "bonded_neighbours_Å": {"Zr99": "O107 1.97, O89 2.06, O88 2.11, O115 2.16, O83 2.26, O103 2.28, Cl123 2.96", "O112": "Zr98 1.98, Zr93 1.99", "H118": "Cl121 1.29", "Hf120": "O103 1.95, O105 2.01, O113 2.08, Cl122 2.41, Cl123 2.43, Cl121 2.87", "Cl121": "H118 1.29, Hf120 2.87"}, "bader_charges_e": {"Zr99": 2.64, "O112": -1.23, "H118": 0.34, "Hf120": 2.59, "Cl121": -0.31}, "gap_eV": {"r²SCAN+rVV10": 4.18, "HSE06-D3(BJ)": 5.27}, "dipole_e_Å": -0.07, "other_bonds_since_the_reactants": "Zr99–Cl123 formed"}, {"state": "the surface after the step", "is": "a minimum", "stiff_vibrations_per_cm": [3727], "bonded_neighbours_Å": {"Zr99": "O107 1.97, O89 2.06, O88 2.11, O115 2.16, O83 2.26, O103 2.28, Cl123 2.98", "O112": "Zr93 1.98, Zr98 1.98", "Hf120": "O103 1.95, O105 1.97, O113 2.11, Cl122 2.36, Cl123 2.41"}, "bader_charges_e": {"Zr99": 2.64, "O112": -1.22, "Hf120": 2.57}, "gap_eV": {"r²SCAN+rVV10": 4.15, "HSE06-D3(BJ)": 5.24}, "band_edges_from_the_vacuum_eV": {"r²SCAN+rVV10": {"highest_filled": -7.49, "lowest_empty": -3.34}, "HSE06-D3(BJ)": {"highest_filled": -8.2, "lowest_empty": -2.97}}, "dipole_e_Å": -0.4, "other_bonds_since_the_reactants": "Zr99–Cl123 formed"}, {"state": "the leaving gas", "is": "a molecule of HCl", "lengths_Å": {"H118–Cl121": 1.28}, "stiff_vibrations_per_cm": [2969], "bonded_neighbours_Å": {"H118": "Cl121 1.28", "Cl121": "H118 1.28"}, "bader_charges_e": {"H118": 0.29, "Cl121": -0.29}, "homo_lumo_gap_eV": {"r²SCAN+rVV10": 7.77, "HSE06-D3(BJ)": 8.29}}]}, "structures": {"about": "Positions in Å of the reacting groups and the atoms that hold them, with the vacuum along +z. The slab is periodic in its plane, so two bonded atoms may be printed a cell apart. The minima and saddles are r²SCAN+rVV10's.", "the path's start": "O83 7.92 6.53 14.22; O88 8.37 3.99 14.53; O89 10.22 6.98 15.28; Zr93 11.95 8.02 15.58; Zr98 14.07 0.22 15.86; Zr99 8.97 5.45 15.94; O103 10.82 4.41 16.40; O105 12.68 6.43 16.84; O107 7.42 6.46 16.70; O112 13.20 9.06 17.03; O113 13.24 3.93 17.20; O115 8.10 3.85 17.08; H118 13.61 8.55 17.73; Hf120 11.72 5.09 18.15; Cl121 13.22 5.74 19.89; Cl122 10.80 3.11 19.19; Cl123 9.84 6.58 18.46", "the saddle": "O83 7.92 6.54 14.22; O88 8.37 4.00 14.52; O89 10.24 6.94 15.31; Zr93 12.01 8.12 15.62; Zr98 14.01 0.19 15.91; Zr99 8.93 5.48 15.93; O103 10.81 4.31 16.53; O105 12.71 6.49 16.88; O107 7.42 6.47 16.71; O112 13.05 9.24 16.91; O113 13.48 4.19 17.48; O115 8.09 3.87 17.09; H118 14.33 6.23 19.79; Hf120 11.72 5.14 18.04; Cl121 13.14 6.64 20.08; Cl122 11.35 3.52 19.75; Cl123 9.86 6.63 18.53", "the path's end": "O83 7.91 6.54 14.22; O88 8.36 4.00 14.53; O89 10.24 6.93 15.31; Zr93 12.00 8.11 15.60; Zr98 14.00 0.17 15.91; Zr99 8.92 5.47 15.94; O103 10.77 4.29 16.58; O105 12.71 6.47 16.87; O107 7.40 6.47 16.71; O112 13.07 9.19 16.90; O113 13.38 4.09 17.36; O115 8.06 3.87 17.10; H118 13.05 5.72 20.79; Hf120 11.72 5.16 18.03; Cl121 13.30 6.64 19.92; Cl122 11.57 3.69 19.94; Cl123 9.83 6.59 18.52"}, "notes_on_the_results": {"doubts": ["Another proposed path, which might be lower, came to nothing in DFT. It reacted in another way first.", "At the saddle none of the step's own bonds is clearly forming or breaking: each is either well beyond a bond's length or little changed by the unstable mode, in which H118 moves most. So it's either a very loose saddle or that of another motion on the way, such as a group's turning. Values that rest on it are this path's, and a better path may lie lower.", "This path's product lies 0.8 eV above the lowest that was found in r²SCAN+rVV10, so the rise to it is this path's alone, and the step's may be far lower."]}, "run_times": ["search for the lowest product with the learned potential PET-MAD and D3(BJ), 2 runs (123 to 125 atoms): 402 to 415 s each on 16 vCPUs (Intel Xeon).", "first guesses at the step's saddles with the learned potential PET-MAD and D3(BJ), 2 runs (123 to 125 atoms): 611 to 680 s each on 16 vCPUs (AMD EPYC).", "relaxations with a learned potential, and not DFT, 2 runs (121 to 123 atoms): 22 to 41 s each on one shared H100.", "checks of the proposed structures with the learned potential PET-MAD and D3(BJ), 3 runs (123 to 125 atoms): 24 to 115 s each on 8 vCPUs (AMD EPYC, Intel Xeon).", "r²SCAN+rVV10 relaxation in our DFT code, with the learned potential PET-MAD choosing the steps, 8 runs (120 to 123 atoms): 46 to 183 s each on 16 vCPUs (AMD EPYC, Intel Xeon).", "r²SCAN+rVV10 single point in our DFT code, with a search for lower electronic states, 13 runs (120 to 123 atoms): 81 to 129 s each on 16 vCPUs (AMD EPYC, Intel Xeon).", "r²SCAN+rVV10 relaxation of a molecule in our DFT code, with the learned potential PET-MAD choosing the steps, 2 runs (2 to 5 atoms): 17 to 25 s each on 8 vCPUs (AMD EPYC, Intel Xeon).", "r²SCAN+rVV10 single point of a molecule in our DFT code, with a search for lower electronic states, 2 runs (2 to 5 atoms): 13 to 31 s each on 8 vCPUs (AMD EPYC).", "search for the step's paths with the learned potential PET-MAD and D3(BJ) (123 atoms): 4,279 s on 16 vCPUs (AMD EPYC).", "searches for saddles and their ends with a learned potential, and not DFT, 3 runs (123 atoms): 39 to 396 s each on one shared H100.", "turning groups about their bonds, with no energies: 2 s on 4 vCPUs (Intel Xeon).", "r²SCAN+rVV10 search for saddles and their ends in our DFT code, with the learned potential PET-MAD choosing the steps (123 atoms): 1,839 s on 16 vCPUs (AMD EPYC).", "rev-vdW-DF2 single point in our DFT code, with a search for lower electronic states, 2 runs (121 to 123 atoms): 73 to 89 s each on 16 vCPUs (Intel Xeon).", "RPBE single point in our DFT code, with a search for lower electronic states, 2 runs (121 to 123 atoms): 34 to 103 s each on 16 vCPUs (AMD EPYC, Intel Xeon).", "HSE06-D3(BJ) single point in our DFT code, with a search for lower electronic states, 2 runs (121 to 123 atoms): 327 to 1,098 s each on 16 vCPUs (AMD EPYC, Intel Xeon).", "ωB97M-V single point in our DFT code, with a search for lower electronic states, 2 runs (121 to 123 atoms): 2,925 to 3,628 s each on 16 vCPUs (Intel Xeon).", "rev-vdW-DF2 single point of a molecule in our DFT code, with a search for lower electronic states (2 atoms): 39 s on 8 vCPUs (Intel Xeon).", "RPBE single point of a molecule in our DFT code, with a search for lower electronic states (2 atoms): 15 s on 8 vCPUs (Intel Xeon).", "HSE06-D3(BJ) single point of a molecule in our DFT code, with a search for lower electronic states (2 atoms): 11 s on 8 vCPUs (AMD EPYC).", "ωB97M-V single point of a molecule in our DFT code, with a search for lower electronic states (2 atoms): 80 s on 8 vCPUs (Intel Xeon).", "rev-vdW-DF2 single points on 3 structures in our DFT code, with a search for lower electronic states (123 atoms): 388 s on 16 vCPUs (Intel Xeon).", "RPBE single points on 3 structures in our DFT code, with a search for lower electronic states (123 atoms): 126 s on 16 vCPUs (Intel Xeon).", "HSE06-D3(BJ) single points on 3 structures in our DFT code, with a search for lower electronic states (123 atoms): 1,435 s on 16 vCPUs (AMD EPYC).", "ωB97M-V single points on 3 structures in our DFT code, with a search for lower electronic states (123 atoms): 11,129 s on 16 vCPUs (Intel Xeon).", "r²SCAN+rVV10 force constants by finite differences in our DFT code, 4 runs (121 to 123 atoms): 771 to 1,147 s each on 16 vCPUs (AMD EPYC, Intel Xeon).", "r²SCAN+rVV10 force constants by finite differences in our DFT code (2 atoms): 70 s on 8 vCPUs (Intel Xeon)."]}